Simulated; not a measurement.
{"series": "Monolayers of SnS's type, with X and Te above, Pb and Te below", "what_changes": "the element X", "about": "These values are gathered from the members' own records, and the series may have further members that aren't given here. A pair of members is compared in the methods that have both. The methods disagree on it if two put it in opposite orders, each by more than any stated margin, and it's otherwise too close to tell if one is within that margin. Signs are counted likewise. A percentage is null where the mean size is within the margin. Agreement between methods doesn't show that they're right.", "quantities": [{"quantity": "the size of the polarisation along x, in pC/m", "methods_and_checks": ["Plane-wave PAW DFT in VASP, for free-standing layers with static nuclei, each in its method's own structure. Any values in HSE06 or the RPA are instead single points on the r²SCAN+rVV10 structures. Each layer's type of structure is assumed, and it may never have been made in that form. The layer has two puckered planes, in a rectangular cell of 4 atoms. Its polar shift is the metals' along x (armchair), against the chalcogens that they face across the layer. The barrier is the top of the path over the polar form, with that form's lattice held. A free lattice could instead turn its polar axis by way of the form with the shift along the diagonal, which lies far lower. Polarisations, energies and gaps weren't checked against measurements. r²SCAN+rVV10's polar displacements are 21% off those measured in bulk crystals."], "members": [{"member": "PbGeTe₂ (Ge and Te above, Pb and Te below)", "note": "In r²SCAN+rVV10 another form lies lower.", "r²SCAN+rVV10": 277.0, "r²SCAN": 295.0, "PBEsol": 221.0, "LDA": 222.0, "HSE06": 272.0}, {"member": "PbSnTe₂ (Sn and Te above, Pb and Te below)", "note": "Its HSE06 values are at 500 eV and 10×10 k-points, which is finer than in most cases.", "r²SCAN+rVV10": 141.0, "r²SCAN": 175.0, "HSE06": 138.0, "PBEsol": 0.0, "LDA": 0.0}, {"member": "PbTe", "r²SCAN+rVV10": 0.0, "r²SCAN": 0.0, "PBEsol": 0.0, "LDA": 0.0}], "agreement": {"margin": 2.0, "all methods": {"on_each_member's_sign": {"agree": 1, "disagree": 0, "too_close_to_tell": 2}, "on_each_pair's_order": {"agree": 2, "disagree": 0, "too_close_to_tell": 1}}, "r²SCAN against r²SCAN+rVV10": {"on_each_member's_sign": {"agree": 2, "disagree": 0, "too_close_to_tell": 1}, "on_each_pair's_order": {"agree": 3, "disagree": 0}, "mean_difference": 17.3, "mean_absolute_difference_as_percent_of_the_mean_size": 12.4, "mean_absolute_difference_in_changes_between_members_as_percent_of_their_mean_size": 12.3}, "PBEsol against r²SCAN+rVV10": {"on_each_member's_sign": {"agree": 1, "disagree": 0, "too_close_to_tell": 2}, "on_each_pair's_order": {"agree": 2, "disagree": 0, "too_close_to_tell": 1}, "mean_difference": -65.7, "mean_absolute_difference_as_percent_of_the_mean_size": 47.1, "mean_absolute_difference_in_changes_between_members_as_percent_of_their_mean_size": 50.9}, "LDA against r²SCAN+rVV10": {"on_each_member's_sign": {"agree": 1, "disagree": 0, "too_close_to_tell": 2}, "on_each_pair's_order": {"agree": 2, "disagree": 0, "too_close_to_tell": 1}, "mean_difference": -65.3, "mean_absolute_difference_as_percent_of_the_mean_size": 46.9, "mean_absolute_difference_in_changes_between_members_as_percent_of_their_mean_size": 50.9}, "HSE06 against r²SCAN+rVV10": {"on_each_member's_sign": {"agree": 2, "disagree": 0}, "on_each_pair's_order": {"agree": 1, "disagree": 0}, "mean_difference": -4.0, "mean_absolute_difference_as_percent_of_the_mean_size": 1.9, "mean_absolute_difference_in_changes_between_members_as_percent_of_their_mean_size": 1.5}}}, {"quantity": "the barrier to uniform reversal with the lattice held, in meV per cell", "methods_and_checks": ["Plane-wave PAW DFT in VASP, for free-standing layers with static nuclei, each in its method's own structure. Any values in HSE06 or the RPA are instead single points on the r²SCAN+rVV10 structures. Each layer's type of structure is assumed, and it may never have been made in that form. The layer has two puckered planes, in a rectangular cell of 4 atoms. Its polar shift is the metals' along x (armchair), against the chalcogens that they face across the layer. The barrier is the top of the path over the polar form, with that form's lattice held. A free lattice could instead turn its polar axis by way of the form with the shift along the diagonal, which lies far lower. Polarisations, energies and gaps weren't checked against measurements. r²SCAN+rVV10's polar displacements are 21% off those measured in bulk crystals."], "members": [{"member": "PbGeTe₂ (Ge and Te above, Pb and Te below)", "note": "In r²SCAN+rVV10 another form lies lower.", "r²SCAN+rVV10": 92.77, "r²SCAN": 123.04, "PBEsol": 29.79, "LDA": 24.93, "HSE06": 92.95}, {"member": "PbSnTe₂ (Sn and Te above, Pb and Te below)", "note": "Its HSE06 values are at 500 eV and 10×10 k-points, which is finer than in most cases.", "r²SCAN+rVV10": 3.17, "r²SCAN": 8.28, "HSE06": 3.46}], "agreement": {"margin": 0.5, "all methods": {"on_each_member's_sign": {"agree": 2, "disagree": 0}, "on_each_pair's_order": {"agree": 1, "disagree": 0}}, "r²SCAN against r²SCAN+rVV10": {"on_each_member's_sign": {"agree": 2, "disagree": 0}, "on_each_pair's_order": {"agree": 1, "disagree": 0}, "mean_difference": 17.7, "mean_absolute_difference_as_percent_of_the_mean_size": 36.9, "mean_absolute_difference_in_changes_between_members_as_percent_of_their_mean_size": 28.1}, "HSE06 against r²SCAN+rVV10": {"on_each_member's_sign": {"agree": 2, "disagree": 0}, "on_each_pair's_order": {"agree": 1, "disagree": 0}, "mean_difference": 0.235, "mean_absolute_difference_as_percent_of_the_mean_size": 0.5, "mean_absolute_difference_in_changes_between_members_as_percent_of_their_mean_size": 0.1}}}, {"quantity": "the energy with no polar shift over the polar form's, on that form's lattice, in meV per cell", "methods_and_checks": ["Plane-wave PAW DFT in VASP, for free-standing layers with static nuclei, each in its method's own structure. Any values in HSE06 or the RPA are instead single points on the r²SCAN+rVV10 structures. Each layer's type of structure is assumed, and it may never have been made in that form. The layer has two puckered planes, in a rectangular cell of 4 atoms. Its polar shift is the metals' along x (armchair), against the chalcogens that they face across the layer. The barrier is the top of the path over the polar form, with that form's lattice held. A free lattice could instead turn its polar axis by way of the form with the shift along the diagonal, which lies far lower. Polarisations, energies and gaps weren't checked against measurements. r²SCAN+rVV10's polar displacements are 21% off those measured in bulk crystals."], "members": [{"member": "PbGeTe₂ (Ge and Te above, Pb and Te below)", "note": "In r²SCAN+rVV10 another form lies lower.", "r²SCAN+rVV10": 151.7, "r²SCAN": 191.68, "PBEsol": 57.13, "LDA": 48.99, "HSE06": 150.58}, {"member": "PbSnTe₂ (Sn and Te above, Pb and Te below)", "note": "Its HSE06 values are at 500 eV and 10×10 k-points, which is finer than in most cases.", "r²SCAN+rVV10": 6.27, "r²SCAN": 14.72, "PBEsol": 0.0, "LDA": 0.01, "HSE06": 7.34}, {"member": "PbTe", "r²SCAN+rVV10": 0.02, "r²SCAN": 0.0, "PBEsol": 0.0, "LDA": 0.0}], "agreement": {"margin": 0.5, "all methods": {"on_each_member's_sign": {"agree": 1, "disagree": 0, "too_close_to_tell": 2}, "on_each_pair's_order": {"agree": 2, "disagree": 0, "too_close_to_tell": 1}}, "r²SCAN against r²SCAN+rVV10": {"on_each_member's_sign": {"agree": 2, "disagree": 0, "too_close_to_tell": 1}, "on_each_pair's_order": {"agree": 3, "disagree": 0}, "mean_difference": 16.1, "mean_absolute_difference_as_percent_of_the_mean_size": 30.7, "mean_absolute_difference_in_changes_between_members_as_percent_of_their_mean_size": 26.4}, "PBEsol against r²SCAN+rVV10": {"on_each_member's_sign": {"agree": 1, "disagree": 0, "too_close_to_tell": 2}, "on_each_pair's_order": {"agree": 2, "disagree": 0, "too_close_to_tell": 1}, "mean_difference": -33.6, "mean_absolute_difference_as_percent_of_the_mean_size": 63.8, "mean_absolute_difference_in_changes_between_members_as_percent_of_their_mean_size": 62.3}, "LDA against r²SCAN+rVV10": {"on_each_member's_sign": {"agree": 1, "disagree": 0, "too_close_to_tell": 2}, "on_each_pair's_order": {"agree": 2, "disagree": 0, "too_close_to_tell": 1}, "mean_difference": -36.3, "mean_absolute_difference_as_percent_of_the_mean_size": 69.0, "mean_absolute_difference_in_changes_between_members_as_percent_of_their_mean_size": 67.7}, "HSE06 against r²SCAN+rVV10": {"on_each_member's_sign": {"agree": 2, "disagree": 0}, "on_each_pair's_order": {"agree": 1, "disagree": 0}, "mean_difference": -0.025, "mean_absolute_difference_as_percent_of_the_mean_size": 1.4, "mean_absolute_difference_in_changes_between_members_as_percent_of_their_mean_size": 1.5}}}, {"quantity": "the polar shift along x, in Å", "methods_and_checks": ["Plane-wave PAW DFT in VASP, for free-standing layers with static nuclei, each in its method's own structure. Any values in HSE06 or the RPA are instead single points on the r²SCAN+rVV10 structures. Each layer's type of structure is assumed, and it may never have been made in that form. The layer has two puckered planes, in a rectangular cell of 4 atoms. Its polar shift is the metals' along x (armchair), against the chalcogens that they face across the layer. The barrier is the top of the path over the polar form, with that form's lattice held. A free lattice could instead turn its polar axis by way of the form with the shift along the diagonal, which lies far lower. Polarisations, energies and gaps weren't checked against measurements. r²SCAN+rVV10's polar displacements are 21% off those measured in bulk crystals."], "members": [{"member": "PbGeTe₂ (Ge and Te above, Pb and Te below)", "note": "In r²SCAN+rVV10 another form lies lower.", "r²SCAN+rVV10": 0.332, "r²SCAN": 0.37, "PBEsol": 0.241, "LDA": 0.229}, {"member": "PbSnTe₂ (Sn and Te above, Pb and Te below)", "note": "Its HSE06 values are at 500 eV and 10×10 k-points, which is finer than in most cases.", "r²SCAN+rVV10": 0.149, "r²SCAN": 0.197, "PBEsol": -0.002, "LDA": -0.002}, {"member": "PbTe", "r²SCAN+rVV10": 0.002, "r²SCAN": 0.002, "PBEsol": 0.0, "LDA": 0.0}], "agreement": {"margin": 0.01, "all methods": {"on_each_member's_sign": {"agree": 1, "disagree": 0, "too_close_to_tell": 2}, "on_each_pair's_order": {"agree": 2, "disagree": 0, "too_close_to_tell": 1}}, "r²SCAN against r²SCAN+rVV10": {"on_each_member's_sign": {"agree": 2, "disagree": 0, "too_close_to_tell": 1}, "on_each_pair's_order": {"agree": 3, "disagree": 0}, "mean_difference": 0.0287, "mean_absolute_difference_as_percent_of_the_mean_size": 17.8, "mean_absolute_difference_in_changes_between_members_as_percent_of_their_mean_size": 14.5}, "PBEsol against r²SCAN+rVV10": {"on_each_member's_sign": {"agree": 1, "disagree": 0, "too_close_to_tell": 2}, "on_each_pair's_order": {"agree": 2, "disagree": 0, "too_close_to_tell": 1}, "mean_difference": -0.0813, "mean_absolute_difference_as_percent_of_the_mean_size": 50.5, "mean_absolute_difference_in_changes_between_members_as_percent_of_their_mean_size": 45.2}, "LDA against r²SCAN+rVV10": {"on_each_member's_sign": {"agree": 1, "disagree": 0, "too_close_to_tell": 2}, "on_each_pair's_order": {"agree": 2, "disagree": 0, "too_close_to_tell": 1}, "mean_difference": -0.0853, "mean_absolute_difference_as_percent_of_the_mean_size": 53.0, "mean_absolute_difference_in_changes_between_members_as_percent_of_their_mean_size": 45.2}}}, {"quantity": "the gap, in eV", "methods_and_checks": ["Plane-wave PAW DFT in VASP, for free-standing layers with static nuclei, each in its method's own structure. Any values in HSE06 or the RPA are instead single points on the r²SCAN+rVV10 structures. Each layer's type of structure is assumed, and it may never have been made in that form. The layer has two puckered planes, in a rectangular cell of 4 atoms. Its polar shift is the metals' along x (armchair), against the chalcogens that they face across the layer. The barrier is the top of the path over the polar form, with that form's lattice held. A free lattice could instead turn its polar axis by way of the form with the shift along the diagonal, which lies far lower. Polarisations, energies and gaps weren't checked against measurements. r²SCAN+rVV10's polar displacements are 21% off those measured in bulk crystals."], "members": [{"member": "PbGeTe₂ (Ge and Te above, Pb and Te below)", "note": "In r²SCAN+rVV10 another form lies lower.", "r²SCAN+rVV10": 1.229, "r²SCAN": 1.271, "PBEsol": 0.995, "LDA": 0.943, "HSE06": 1.402}, {"member": "PbSnTe₂ (Sn and Te above, Pb and Te below)", "note": "Its HSE06 values are at 500 eV and 10×10 k-points, which is finer than in most cases.", "r²SCAN+rVV10": 1.133, "r²SCAN": 1.2, "PBEsol": 0.802, "LDA": 0.746, "HSE06": 1.306}, {"member": "PbTe", "r²SCAN+rVV10": 1.515, "r²SCAN": 1.549, "PBEsol": 1.149, "LDA": 1.069, "HSE06": 1.678}], "agreement": {"margin": 0.02, "all methods": {"on_each_member's_sign": {"agree": 3, "disagree": 0}, "on_each_pair's_order": {"agree": 3, "disagree": 0}}, "r²SCAN against r²SCAN+rVV10": {"on_each_member's_sign": {"agree": 3, "disagree": 0}, "on_each_pair's_order": {"agree": 3, "disagree": 0}, "mean_difference": 0.0477, "mean_absolute_difference_as_percent_of_the_mean_size": 3.7, "mean_absolute_difference_in_changes_between_members_as_percent_of_their_mean_size": 8.6}, "PBEsol against r²SCAN+rVV10": {"on_each_member's_sign": {"agree": 3, "disagree": 0}, "on_each_pair's_order": {"agree": 3, "disagree": 0}, "mean_difference": -0.31, "mean_absolute_difference_as_percent_of_the_mean_size": 24.0, "mean_absolute_difference_in_changes_between_members_as_percent_of_their_mean_size": 34.6}, "LDA against r²SCAN+rVV10": {"on_each_member's_sign": {"agree": 3, "disagree": 0}, "on_each_pair's_order": {"agree": 3, "disagree": 0}, "mean_difference": -0.373, "mean_absolute_difference_as_percent_of_the_mean_size": 28.9, "mean_absolute_difference_in_changes_between_members_as_percent_of_their_mean_size": 41.9}, "HSE06 against r²SCAN+rVV10": {"on_each_member's_sign": {"agree": 3, "disagree": 0}, "on_each_pair's_order": {"agree": 3, "disagree": 0}, "mean_difference": 0.17, "mean_absolute_difference_as_percent_of_the_mean_size": 13.1, "mean_absolute_difference_in_changes_between_members_as_percent_of_their_mean_size": 2.6}}}]}